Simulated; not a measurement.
{"material": "NiAl(110) on Li₂O(110) (antifluorite structure)", "family": "metal films on oxides and halides", "design": {"metal": "NiAl(110)", "substrate": "Li2O(110)"}, "interface": "NiAl(110) on Li₂O(110) (antifluorite structure)", "metal_structure": "caesium chloride", "model": "A clean film on a clean face, at 0 K. It is strained to a common cell with at least six of its atoms to a layer, and never to a smaller one or a multiple of that, even where the two lattices match, so it usually meets the face at many different sites. The work of adhesion is the work to part them, or twice the metal's surface energy if that is less. The contact angle follows from it by the Young–Dupré equation.", "method": "r²SCAN+rVV10 with PAW at 450 eV, in the DFT code. The learned potential PET-MAD searched for the face's reconstruction and the film's placing, and DFT relaxed the lowest that it found, with the ceramic's lower half held and the film's outer layers rigid. There is no dipole correction. Each material's crystal and surface energy, and an insulator's band edges, were calculated once beforehand, and aren't among this design's timed runs.", "check_against_measurements": {"summary": "The work of adhesion was compared with published wetting, mostly read at second hand (Harding 1970, Ogino 1973, Li 1992, Gladkikh 2015, and others). Nearly all is of liquid drops, whose works were divided by 0.78, the median ratio of the liquids' measured tensions to the calculated surface energies. On 46 pairs, changes were 0.73 J/m² off, against 0.84 for predicting none, but changes of substrate alone were no better than predicting none, and Fe, Co and Ni on silica came out about 1 J/m² too low. So the least change is supported only for a change of metal. A single contact angle, fitted to all pairs, does better, at 0.60. Pairs that reacted in the laboratory were left out, though some are allowed here, such as Ti on MgO. The angle was not scored, and the height and the barrier are unchecked. Three pairs that were found later, on Y₂O₃ and BaTiO₃, were missed by 0.4 to 0.6 J/m², and leave those figures nearly as they are. Only 16 of the listed crystals were compared, so the rest are unchecked, as are films of Sb, Bi and compounds.", "properties": {"work of adhesion": {"bar": "missed, with an error in a change of 0.73 J/m² where at most 0.45 was allowed, and 73% of signs right where 80% were needed", "least_change_taken_as_resolved": "0.8 J/m²"}}, "failed": {"a work of adhesion's change between two substrates": "an error in a change of 0.68 J/m², against a bar of 0.45 and 0.60 for predicting no change"}}, "warnings": ["The film is perfectly ordered, and none of its elements is let gather at a face. Its contact angle is only formal."], "caution": "Some of these results are doubtful; see the notes after them.", "work_of_adhesion_J_per_m2": 1.25, "work_to_part_J_per_m2": 1.25, "work_to_part_before_sides_relax_J_per_m2": 2.0, "work_to_part_by_PET_MAD_J_per_m2": 0.9, "given_back_as_sides_relax_J_per_m2": {"film": 0.37, "ceramic": 0.38}, "contact_angle_degrees": 112, "metal_surface_energy_J_per_m2": 2.0, "ceramic_surface_energy_mean_of_both_faces_J_per_m2": 1.21, "first_layer_above_highest_ceramic_atom_angstrom": 2.14, "first_layer_to_nearest_ceramic_atom": {"Al–Li": {"least_angstrom": 2.54, "mean_angstrom": 2.66, "film_atoms": 4, "film_atoms_near_the_least": 4, "near_means_within_angstrom": 0.35}, "Al–O": {"least_angstrom": 1.88, "mean_angstrom": 2.69, "film_atoms": 4, "film_atoms_near_the_least": 2, "near_means_within_angstrom": 0.35}, "Ni–Li": {"least_angstrom": 2.74, "mean_angstrom": 2.83, "film_atoms": 4, "film_atoms_near_the_least": 4, "near_means_within_angstrom": 0.35}, "Ni–O": {"least_angstrom": 2.57, "mean_angstrom": 3.19, "film_atoms": 4, "film_atoms_near_the_least": 1, "near_means_within_angstrom": 0.35}}, "in_the_top_angstrom_of_a_cell_of_the_bare_face": "2 Li and 1 O", "area_angstrom2": 44.1, "film_principal_strains": [-0.0223, -0.0223], "angle_as_laid_between_film_shortest_in_plane_bond_and_face_shortest_repeat_degrees": 0.0, "k_mesh": [5, 3, 1], "electron_barrier_with_HSE06_edges_eV": 3.28, "ceramic_HSE06_gap_on_its_mesh_eV": 6.67, "barrier_range_over_the_middle_atoms_eV": 0.44, "barrier_definition": "The bulk's HSE06 conduction edge, lined up on the electrostatic potential at the slab's middle atoms, less the slab's r²SCAN+rVV10 Fermi level. The range is the span of those atoms' line-ups. That span is between single sites of a thin, relaxed slab, and isn't the mean's error. In 173 test designs the innermost atoms alone moved the mean by at most about 0.25 eV.", "bulk_HSE06_and_r2SCAN_edges_seconds_on_16_CPUs": 6, "crystals": ["NiAl is indexed in Pm-3m, with a = 2.857 Å, as DFT relaxed it. It started from the Crystallography Open Database's entry 9008802, which PET-MAD relaxed first."], "structure_relaxed_by_PET_MAD": {"cell_angstrom": [[3.226, 4.562, 0.0], [-6.452, 4.562, 0.0], [0.0, 0.0, 27.611]], "elements": ["Li", "Li", "Li", "Li", "Li", "Li", "O", "O", "O", "Li", "Li", "Li", "O", "O", "O", "Li", "Li", "Li", "Li", "Li", "Li", "Li", "Li", "Li", "O", "O", "O", "Li", "Li", "Li", "Li", "Li", "Li", "O", "O", "O", "Li", "Li", "Li", "Li", "Li", "Li", "O", "O", "O", "Li", "Li", "Li", "O", "O", "O", "Li", "Li", "Li", "Al", "Al", "Al", "Al", "Ni", "Ni", "Ni", "Ni", "Al", "Al", "Al", "Al", "Ni", "Ni", "Ni", "Ni", "Al", "Al", "Al", "Al", "Ni", "Ni", "Ni", "Ni", "Al", "Al", "Al", "Al", "Ni", "Ni", "Ni", "Ni"], "positions_angstrom": [[-1.612, 5.588, 5.5], [-4.838, 5.588, 5.5], [1.613, 5.588, 5.5], [-4.839, 3.53, 5.501], [1.613, 3.53, 5.501], [-1.613, 3.53, 5.501], [-3.225, 4.559, 5.582], [-3.225, 9.121, 5.582], [0.001, 4.559, 5.582], [-3.227, 7.979, 7.095], [-0.001, 3.417, 7.095], [-3.227, 3.417, 7.095], [-1.613, 6.841, 7.055], [-4.839, 6.841, 7.055], [-1.613, 2.279, 7.055], [-3.225, 5.702, 7.096], [0.0, 1.14, 7.096], [0.0, 5.702, 7.096], [-1.613, 5.702, 8.714], [-4.839, 5.702, 8.714], [-1.613, 1.14, 8.714], [-4.839, 3.421, 8.714], [1.613, 3.421, 8.714], [-1.613, 3.421, 8.714], [-3.226, 4.562, 8.714], [0.0, 0.0, 8.714], [0.0, 4.562, 8.714], [-3.186, 7.986, 10.309], [-0.014, 3.42, 10.282], [-3.236, 3.416, 10.361], [-3.215, 5.707, 10.28], [-0.042, 1.139, 10.311], [0.015, 5.713, 10.357], [-1.618, 6.832, 10.368], [1.614, 2.281, 10.279], [-1.606, 2.293, 10.372], [-1.663, 5.686, 11.934], [-4.86, 5.684, 11.795], [-1.594, 1.133, 12.059], [-4.858, 3.424, 12.055], [1.631, 3.442, 11.792], [-1.562, 3.437, 11.944], [-3.213, 4.495, 12.025], [-6.452, 4.562, 11.956], [-0.011, 4.63, 12.025], [-3.484, 8.021, 13.558], [0.191, 3.394, 13.463], [-2.966, 3.407, 13.756], [-1.837, 6.838, 13.63], [1.614, 2.281, 13.274], [-1.387, 2.293, 13.632], [-3.413, 5.731, 13.461], [0.258, 1.109, 13.567], [-0.275, 5.713, 13.755], [-4.219, 11.369, 15.459], [-7.248, 13.711, 16.053], [-2.435, 13.667, 16.052], [-5.462, 16.011, 15.457], [-4.842, 13.69, 16.105], [-1.616, 11.406, 15.85], [-6.456, 11.406, 16.242], [-3.229, 9.125, 16.049], [-5.644, 12.567, 18.093], [-2.415, 10.289, 17.983], [-4.044, 14.814, 18.094], [-0.822, 12.529, 17.983], [-3.243, 12.529, 18.066], [-6.444, 14.852, 18.066], [-4.823, 10.274, 18.055], [-8.09, 12.544, 18.056], [-4.037, 11.409, 20.09], [-7.263, 13.69, 20.09], [-2.424, 13.69, 20.09], [-5.65, 15.971, 20.09], [-4.844, 13.69, 20.09], [-1.618, 11.409, 20.09], [-6.456, 11.409, 20.09], [-3.231, 9.128, 20.09], [-5.65, 12.549, 22.111], [-2.424, 10.268, 22.111], [-4.037, 14.83, 22.111], [-0.812, 12.549, 22.111], [-3.231, 12.549, 22.111], [-6.456, 14.83, 22.111], [-4.844, 10.268, 22.111], [-8.069, 12.549, 22.111]]}, "structure_relaxed_by_DFT": {"cell_angstrom": [[3.226, 4.562, 0.0], [-6.452, 4.562, 0.0], [0.0, 0.0, 27.611]], "elements": ["Li", "Li", "Li", "Li", "Li", "Li", "O", "O", "O", "Li", "Li", "Li", "O", "O", "O", "Li", "Li", "Li", "Li", "Li", "Li", "Li", "Li", "Li", "O", "O", "O", "Li", "Li", "Li", "Li", "Li", "Li", "O", "O", "O", "Li", "Li", "Li", "Li", "Li", "Li", "O", "O", "O", "Li", "Li", "Li", "O", "O", "O", "Li", "Li", "Li", "Al", "Al", "Al", "Al", "Ni", "Ni", "Ni", "Ni", "Al", "Al", "Al", "Al", "Ni", "Ni", "Ni", "Ni", "Al", "Al", "Al", "Al", "Ni", "Ni", "Ni", "Ni", "Al", "Al", "Al", "Al", "Ni", "Ni", "Ni", "Ni"], "positions_angstrom": [[-1.612, 5.588, 5.5], [-4.838, 5.588, 5.5], [1.613, 5.588, 5.5], [-4.839, 3.53, 5.501], [1.613, 3.53, 5.501], [-1.613, 3.53, 5.501], [-3.225, 4.559, 5.582], [-3.225, 9.121, 5.582], [0.001, 4.559, 5.582], [-3.227, 7.979, 7.095], [-0.001, 3.417, 7.095], [-3.227, 3.417, 7.095], [-1.613, 6.841, 7.055], [-4.839, 6.841, 7.055], [-1.613, 2.279, 7.055], [-3.225, 5.702, 7.096], [0.0, 1.14, 7.096], [0.0, 5.702, 7.096], [-1.613, 5.702, 8.714], [-4.839, 5.702, 8.714], [-1.613, 1.14, 8.714], [-4.839, 3.421, 8.714], [1.613, 3.421, 8.714], [-1.613, 3.421, 8.714], [-3.226, 4.562, 8.714], [0.0, 0.0, 8.714], [0.0, 4.562, 8.714], [-3.181, 7.984, 10.316], [-0.017, 3.425, 10.295], [-3.239, 3.41, 10.369], [-3.208, 5.7, 10.296], [-0.044, 1.141, 10.316], [0.012, 5.715, 10.369], [-1.618, 6.832, 10.358], [1.612, 2.282, 10.26], [-1.608, 2.294, 10.358], [-1.665, 5.697, 11.966], [-4.858, 5.686, 11.793], [-1.592, 1.134, 12.067], [-4.861, 3.431, 12.068], [1.631, 3.441, 11.793], [-1.561, 3.43, 11.965], [-3.216, 4.496, 12.015], [-6.452, 4.563, 11.934], [-0.011, 4.63, 12.015], [-3.474, 8.008, 13.555], [0.19, 3.397, 13.476], [-2.977, 3.407, 13.762], [-1.835, 6.842, 13.619], [1.612, 2.282, 13.249], [-1.393, 2.284, 13.619], [-3.417, 5.73, 13.476], [0.246, 1.119, 13.555], [-0.246, 5.722, 13.762], [-4.23, 11.374, 15.459], [-7.242, 13.714, 16.042], [-2.441, 13.662, 16.043], [-5.451, 16.0, 15.459], [-4.842, 13.687, 16.102], [-1.615, 11.407, 15.816], [-6.454, 11.407, 16.249], [-3.228, 9.126, 16.053], [-5.644, 12.57, 18.079], [-2.407, 10.287, 17.958], [-4.04, 14.806, 18.078], [-0.826, 12.527, 17.959], [-3.244, 12.519, 18.062], [-6.44, 14.858, 18.061], [-4.817, 10.277, 18.049], [-8.093, 12.538, 18.049], [-4.036, 11.408, 20.072], [-7.262, 13.688, 20.072], [-2.423, 13.688, 20.072], [-5.649, 15.97, 20.072], [-4.842, 13.689, 20.072], [-1.617, 11.408, 20.072], [-6.455, 11.408, 20.072], [-3.23, 9.127, 20.072], [-5.649, 12.548, 22.092], [-2.423, 10.267, 22.092], [-4.036, 14.829, 22.092], [-0.81, 12.548, 22.092], [-3.23, 12.548, 22.092], [-6.455, 14.829, 22.092], [-4.842, 10.267, 22.092], [-8.068, 12.548, 22.092]]}, "notes_on_the_results": {"warnings": ["The ceramic's top, from which the height is taken, is at its highest Li, and 0.24 Å above the bare face's. Of the atoms in its outer 1 Å, 2 of 6 Li have risen by 0.24 Å, 2 of 3 O have risen by 0.17 Å and 1 of 3 O has sunk by 0.20 Å. The rest have kept their heights within 0.1 Å."]}, "run_times": ["search of a film's placings with PET-MAD (86 atoms): 94 s on 16 vCPUs (AMD EPYC).", "r²SCAN+rVV10 relaxation of a slab, 5 runs (32 to 86 atoms): 30 to 231 s each on 16 vCPUs (AMD EPYC, Intel Xeon).", "r²SCAN+rVV10 levels of a slab (86 atoms): 36 s on 16 vCPUs (AMD EPYC)."]}